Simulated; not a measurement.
{"formula": "Mg3TeO6", "space_group": "R-3", "property": "point defect", "of": {"defect": "Mg vacancy"}, "method": {"name": "r²SCAN supercell at one k-point, searched from several starting structures in PBEsol, corrected for its size, and set against HSE06's band edges", "program": "VASP 6.6.1, with our DFT code for the band edges and the permittivity, and pydefect 0.10.1 for the correction", "known_error": "This sort of defect wasn't checked systematically, but donors' levels deeper than 0.1 eV were 0.4 eV from measured ones on average, and anion vacancies' 0.6 eV, and localised holes were up to 0.8 eV too deep; formation energies were 0.5 eV off for Schottky and Frenkel pairs, nearly all in halides, and a like calculation of neutral oxygen vacancies was 0.8 eV off."}, "notes": ["Charges from +4 to −2 were calculated, in a supercell of 80 atoms whose images lie 10.3 Å apart. There, at one mean-value k-point, away from Γ, VASP relaxed 53 defect structures with PBEsol, and then, with r²SCAN, the best at each charge that the defect held. A relaxation stops, often at its first step in the second functional, once it is predicted to gain under 4 meV more in the first or 8 meV in the second, and that gain is counted. One that runs out of steps may have up to 50 meV left. The size correction (after Kumagai and Oba) uses a static permittivity of 7.6 to 9.2 by axis.", "At a charge of 0 or above, the vacancy's holes can bond the anions around it in many ways. So further starting structures brought those anions together, or moved one towards the empty site. The most promising new structures, if any, were also relaxed in r²SCAN, and count where it finds them clearly lower. A still lower one isn't ruled out.", "The remaining notes are on the crystal's structure and ground state.", "The gap in r²SCAN is typically 20 to 30% too narrow, by our tests."], "caution": "Some of these results are doubtful; see the notes after them.", "structure": {"cell": {"a": 8.6, "c": 10.323}, "sites": [["Mg", "18f", 0.0404, 0.2654, 0.2111], ["Te", "3a", 0, 0, 0], ["Te", "3b", 0, 0, 0.5], ["O", "18f", 0.025, 0.1857, 0.8844], ["O", "18f", 0.0291, 0.2017, 0.4006]], "relaxed_in": "r²SCAN", "starting_structure": "a calculated one from the Materials Project"}, "values": {"host_band_gap_eV": 5.1, "stable_charges": null, "transition_levels": [{"charges": "0/-1", "above_valence_band_eV": null, "below_conduction_band_eV": null}, {"charges": "-1/-2", "above_valence_band_eV": 2.47, "below_conduction_band_eV": 2.63, "kind": "hole localised at the defect"}], "formation_energy_with_fermi_level_at_valence_band_top_eV": {"+2": 2.46, "+1": 3.42, "0": null, "-1": 5.59, "-2": 8.05}, "formation_energy_with_fermi_level_in_mid_gap_eV": 2.96, "growth_for_these_energies": {"favours_the_defect": "most", "chemical_potentials_from_elements_at_0_K_eV": {"Mg": -5.21}, "in_equilibrium_with": ["O₂ gas at 1000 K and 1 bar", "solid Mg₂Te₃O₈ from the Materials Project"]}, "opposite_growth": {"chemical_potentials_from_elements_at_0_K_eV": {"Mg": -4.1}, "in_equilibrium_with": ["elemental Te", "solid MgO from the Materials Project"], "adds_to_formation_energy_eV": 1.1}, "unpaired_electrons": {"-1": 1, "-2": 0}, "capture_of_a_carrier": {"charge_before": -1, "captures": "electron", "zero_phonon_line_eV": 2.63, "relaxation_energy_eV": 1.44, "mean_phonon_energy_meV": 58, "huang_rhys_factor": 24.9, "classical_barrier_to_nonradiative_capture_eV": 0.25, "emission_peak_if_radiative_eV": 1.19, "emission_width_at_300_K_eV": 0.76}}, "ground_state": {"method": "r²SCAN", "program": "our DFT code", "energy_above_hull_meV_per_atom": 0, "magnetic_order": "none"}, "notes_on_the_results": {"notes": ["Aligned by the mean electrostatic potential, HSE06's valence-band top lies 0.86 eV below r²SCAN's, and its conduction-band bottom 0.29 eV above r²SCAN's, whose gap is 3.95 eV with the supercell's settings. These values leave out spin–orbit coupling, which hardly changes the ground state's gap. Unless it is said below, a deep level stays put while those edges move, so its depth changes by that edge's shift.", "The level (0/−1) isn't given: a further hole may well be held like the one before it, but this method can't show how deeply. At the level (−1/−2) the hole is localised on a single O (one with 2 Mg and 1 Te neighbours). Its energy is taken from the orbital that it empties, in the distorted cell with that orbital filled, since r²SCAN would spread it out, and moves with the valence-band top from r²SCAN to HSE06.", "At a charge of −2, its 6 nearest O (at first 2.02 to 2.27 Å away) move about 0.15 Å outwards. At a charge of +1, with one unpaired electron and 90% of the atoms' spin on two O, one O atom nearby moves 1.2 Å, and then has 1 O at 1.33 Å. At a charge of +2, one O atom nearby moves 1.9 Å, into the empty site, and then has 2 O at 1.46 to 1.49 Å. At a charge of −1 the defect has the localised hole. 80% of its orbital is on one O, with 9% on another O nearby. The first O's bond to Te, of 1.89 Å, lengthens by 0.13 Å, and its 2 bonds to Mg, of 1.97 to 2.12 Å, lengthen by between 0.12 and 0.15 Å.", "At a charge of −1 the defect can capture an electron from the conduction-band bottom, which frees 2.63 eV. The atoms then move, by 2.3 amu^½ Å in mass-weighted distance, and give 1.44 eV to phonons, so the emission peaks at 1.19 eV. Of that relaxation, 0.40 eV is the correction for the cell's size, mostly for the ions' polarisation beyond it. The motion and its forces are only those within the cell. By the forces that set off that motion, the phonons' mean energy is 58 meV, and so the Huang–Rhys factor is 25. That makes the band 0.68 eV wide at half its height in the cold, and 0.76 eV at 300 K. The two states' parabolas cross 0.25 eV up, which is the classical barrier to capture without light. Any error in HSE06's gap passes into these energies. Stiff modes rule the phonons' mean energy, so the Huang–Rhys factor is a lower bound. The electron is taken from its band's edge, though by this method it first traps itself in this crystal, by 0.49 eV, which would lower the zero-phonon line by as much. In our tests in GaN, this method's emission peaks were 0.15 to 0.9 eV too low.", "These further numbers aren't settled. States at a charge of +3 and 0 aren't counted, since this method can't put a further, loosely held hole on the same footing as the trapped first one. If they are counted, then by r²SCAN's own states, at +4, +3, +2, +1, 0, −1 and −2, without the trapped one, (+3/+2) lies 0.12 eV above the valence-band top, (+1/0) lies 1.34 eV above the valence-band top and (0/−1) lies 1.39 eV above the valence-band top.", "By this method a hole also traps itself in the perfect crystal, by 0.80 eV, so no more than the rest of its depth binds it to the defect. Whether a charge more positive than 0 is stable isn't known, since that turns on an energy that this method can't give.", "These numbers aren't settled, and are only for information. The charges that came out stable are +2, +1, −1 and −2. With the Fermi level at the valence-band top, the formation energy came out at 3.44 eV at a charge of +4 and 5.34 eV or less at 0. A bound isn't a run's energy, but that of the next charge with a weakly bound carrier added. Counted from the valence-band top, the runs put the level (+2/+1) at 0.96 eV and the level (+1/−1) at 1.08 eV.", "O₂ is taken as no richer than at 1000 K and 1 bar, and all else is at 0 K. With the Fermi level less than 1.07 eV below the conduction-band bottom its energy is below zero, so it would form until it had pushed the Fermi level back.", "Only the nearest neighbours are listed, so longer bonds may be left out. HSE06 often makes so wide a gap too narrow, by a few tenths of an eV or, in the widest, by over 2 eV, so levels may lie further from one edge or both than is given, and one just inside the true gap may be missed. The edges' error also passes into the formation energies of charged states, and of those with a shallow or localised carrier.", "The remaining notes are on the crystal's structure and ground state.", "Learned potentials relaxed some other structures of this formula and put them higher, and DFT didn't calculate them, so one may still be lower."]}, "run_times": {"this_property": ["Our DFT code, r²SCAN single point (20 atoms, 54 k-points): 5 s on 4 vCPUs (AMD EPYC 9R45).", "Our DFT code, HSE06 single point with band energies (20 atoms, 3×3×3 k-mesh, bands at 2 k-points): 34 s on 16 vCPUs (AMD EPYC).", "Our DFT code, r²SCAN single point with band energies (20 atoms, 108 k-points, bands at 4 k-points): 10 s on 4 vCPUs (AMD EPYC).", "Our DFT code, r²SCAN DFPT Γ-point phonons, permittivity and Born charges with their ground state (20 atoms, 54 k-points, further k-points of its own for the field's response): 30 s on 16 vCPUs (AMD EPYC).", "pydefect, finite-size charge corrections, 50 runs: 2 to 5 s each on 4 vCPUs, summing to 2.0 min.", "Its runs, timed or not, include those on the perfect crystal, and any on an element, but not those behind its hull of competing phases."]}}